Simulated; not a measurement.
{"formula": "Hf2ZrC2", "space_group": "R-3m", "property": "phonon-limited electrical resistivity", "method": {"name": "Harmonic phonons and their coupling to the electrons by linear response in PBEsol, with spin–orbit coupling, and then the Boltzmann equation, whose result our own script scales to the converged plasma energy", "program": "dft", "known_error": "In our tests on 16 heavy metals it gave 0.6 to 1.3 times the measured resistivities, and typically 0.85 times."}, "notes": ["The mesh of phonons stands for a supercell 15 Å wide. The electrons' smearing of 0.4 eV, with which the phonons were calculated, can hide a weak charge-density wave. For the sums over the Fermi surface, the phonons and their coupling were interpolated onto a much denser mesh.", "The resistivity that is given without an axis is the inverse of the conductivity's mean over directions, the mean free path is a mean too, and the plasma energy a root mean square.", "The wire is a square one along the best of three directions at right angles, whose walls scatter every electron diffusely. Wires in other directions may differ: in our two tests on cubic metals, they gave up to 7% more in NiAl, and about twice as much in ReO₃.", "In our tests on 19 superconductors, which were without spin–orbit coupling, λ in PBEsol missed the value inferred from experiment by a factor of 1.4 on average.", "It's in PBEsol since we don't run r²SCAN's linear response with spin–orbit coupling."], "caution": "Some of these results are doubtful; see the notes after them.", "values": {"resistivity_300K_microohm_cm": 21, "resistivity_by_axis_300K_microohm_cm": {"a": 18, "c": 32}, "resistivity_rise_300K_percent_per_K": 0.43, "resistivity_77K_microohm_cm": 2.6, "resistivity_of_8nm_wire_along_best_of_three_axes_300K_microohm_cm": 34, "current_weighted_mean_free_path_300K_nm": 9.9, "drude_lifetime_300K_fs": 21, "electronic_thermal_conductivity_by_wiedemann_franz_300K_W_per_m_K": 35, "plasma_energy_eV": 3.3, "plasma_energy_by_axis_eV": {"a": 3.6, "c": 2.7}, "root_mean_square_fermi_speed_1e6_m_per_s": 0.41, "states_of_both_spins_at_fermi_level_per_eV_per_atom": 0.38, "electron_phonon_coupling_lambda": 0.21, "transport_electron_phonon_coupling": 0.23, "phonon_energy_below_which_half_of_the_transport_coupling_lies_meV": 18, "phonon_energy_below_which_half_of_the_resistivity_at_77K_lies_meV": 16}, "structure": {"cell": {"a": 3.309, "c": 24.063}, "sites": [["Hf", "6c", 0, 0, 0.2257], ["Zr", "3a", 0, 0, 0], ["C", "6c", 0, 0, 0.3926]], "relaxed_in": "r²SCAN", "starting_structure": "a calculated one from the Alexandria database"}, "ground_state": {"method": "r²SCAN", "program": "dft", "energy_above_hull_meV_per_atom": 42, "magnetic_order": "none"}, "notes_on_the_results": {"notes": ["The values aren't for the structure given, but for the one to which it relaxes again in PBEsol without spin–orbit coupling, where its volume is 2.6% smaller.", "The density of states is averaged over much less than 0.1 eV, and a mean over that range differs from it.", "In μΩ cm, the resistivity is 1207 times the transport coupling, λ_tr, over the square of the plasma energy in eV, times 0.84 for how fully 300 K excites the phonons, and times 1.00 for the rest: the current favours the states that scatter least, and the bands change within kT of the Fermi level. The rise with temperature and the value at 77 K are by Ziman's formula, which at 77 K lay 10 to 80% above the full Boltzmann equation in our tests.", "The mean free path isn't scaled to the converged plasma energy, and its convergence with the mesh for the Fermi surface wasn't checked. With an eighth of the points on the mesh for the Fermi surface, the resistivity comes out within 1%, and the wire's differs by under 1%. The full mesh's density of states is within 3% of the converged one. There were 2 runs, in which the phonons' mesh, the k-points and the Fermi surface's mesh stood for supercells of the following widths. At 12, 37 and 99 Å, some phonons came out imaginary between the calculated wavevectors, and λ was 0.20. The run at 15, 31 and 93 Å gave this result. Since another run had very soft or imaginary phonons, the crystal may be nearly unstable, and the result is rougher than usual. The phonons were calculated directly at none of the wavevectors that would double the primitive cell, so an instability there could be missed."]}, "run_times": {"this_property": ["PBEsol single point, 2 runs (5 atoms): 5 s (121 k-points) and 13 s (1,350 k-points) on 4 vCPUs (Intel Xeon Platinum 8488C).", "PBEsol relaxation (5 atoms, 578 k-points, 6 steps): 14 s on 4 vCPUs (Intel Xeon Platinum 8488C).", "PBEsol+SOC DFPT electron–phonon coupling with its ground state, Boltzmann resistivity and Eliashberg equations, 2 runs (5 atoms): 2.1 h (675 k-points, 25-point q-mesh, 12,800-point fine k- and q-mesh) and 5.7 h (392 k-points, 49-point q-mesh, 10,584-point fine k- and q-mesh) on 60 vCPUs (Intel Xeon).", "Together these used 468 vCPU-hours."]}}